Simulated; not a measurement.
{"property": "formation energy and charge levels of a defect in a 2D semiconductor or insulator", "host": "monolayer InSe (GaSe type)", "formula": "InSe", "defect": "Sc on a site of In", "symbol": "Sc_In", "series": ["Atoms on a site of In, in monolayer InSe, with what is put in changing", "Monolayers with Sc on the site of a cation, with the host changing"], "method": "Plane-wave PAW DFT in our DFT code, on a free-standing monolayer that repeats only in its plane, with no symmetry and no vibrations. r²SCAN+rVV10 made 78 rough relaxations in a cell of 36 sites at one k-point, from different sites, remade bonds, random moves and net spins, and from the lowest neutral shapes among 120 relaxations in a learned potential. The search had no starts from the learned potential PET-MAD. In 3,051 other cases its starts gave a neutral form over 0.1 eV (4% of a typical gap) below the other first starts' in 1.0%, and such a form of another defect in 2.4%. That test covered only neutral states. r²SCAN+rVV10 relaxed the lowest few at each charge in the main cell of 144 sites at Γ, and HSE06, which has no dispersion here, relaxed the lowest few of those, and each charge's shape at the next. r²SCAN+rVV10 also tried HSE06's lowest. rev-vdW-DF2 relaxed only r²SCAN+rVV10's lowest, or failing that HSE06's. Each of these three functionals has its own lattice, which is held. Forces were brought under 0.025 eV/Å. The charges from −2 to +2 were tried. The screened hybrid is a single point on HSE06's structure. It is r²SCAN with a share of exact exchange that follows the sheet's calculated screening, from 14% at short range to 100% at long range. Spin–orbit coupling is only in the values that name it, which are single points with any moment along the normal. Each listed charge's lowest state in the main cell was tested by our DFT code's search for lower electronic states. A charged cell is corrected to a lone defect by our own form of the dielectric-slab correction (after Komsa and others, Phys. Rev. X 4, 031044), with r²SCAN+rVV10's static polarisabilities and the far atoms' potentials. The large cell has 256 sites.", "lab_check_and_known_error": "This kind missed its lab check for levels, sites and ionisation energies, and passed it for the type of doping. The levels were measured by tunnelling in Mo and W dichalcogenides on substrates, while these sheets are free, and are themselves uncertain by 0.1 to 0.35 eV. With spin–orbit shifts added, HSE06's one-electron levels missed 21 measured depths by 0.30 eV on average (14% of the gap, against a mark of 10%), mostly by being shallower, and ordered 87% of clearly different pairs rightly. Its charge transition levels missed 12 by 0.29 eV (15%), the screened hybrid's by 0.27 (14%), and both ordered only 55% rightly. HSE06 had the measured type of doping in 24 of 26 cases, and the site, shape or spin in 10 of 14, some of them measured on thicker crystals, and two hosts' ionisation energies missed by 3% on average. Before doubtful measurements were set aside those were 25 of 29, 10 of 15 and, for three hosts, 6%. No formation energy was checked against a measurement. In r²SCAN+rVV10, and mostly in Mo and W dichalcogenides, a cell about twice as large moved formation energies and levels by 0.02 eV on average (under 1% of the mean energy or gap), though a shallow carrier's can move by 0.2. In that functional VASP repeated 49 formation energies to 0.02 eV on average (0.7% of their mean size), and 99 levels to under 0.01 eV (0.3% of the gap). In 59 cases from across this kind, a search with three times the starts found an HSE06 state that was over 0.1 eV lower (4% of a typical gap) at 10 of 195 charges, by up to 0.85 eV, though at none in a Mo or W dichalcogenide.", "definitions": "A defect counts as named while its guests stay near their sites and no other atom leaves its own by most of a bond. Other defects of the same atoms, such as swaps, weren't searched in full. Charge transition levels are thermodynamic, between the lowest shapes and spins found at each charge, and include the weakly screened energy of charging a sheet in vacuum. Of the band gaps, only the screened hybrid's and G₀W₀'s have that energy too, so a level just beyond another method's edge (a negative depth) can be inside a free sheet's gap. The screened hybrid's depths can be a few tenths of an eV too large, as its gap is mostly wider than G₀W₀'s and lacks spin–orbit coupling. A substrate or a dielectric would narrow the gap, and make donors and acceptors shallower. A carrier spreads over the cell if its mean weight on the outer half of the atoms is over 60% of that on all. A charge that is only such a carrier isn't counted, and a method that doesn't hold a charge has no value for its levels. A defect that is positive at mid-gap acts as a donor, and one that is negative as an acceptor, while a neutral one may still be a deep trap. There two charges are given where a level lies within 0.1 eV, and a neutral defect's spread carrier counts as given up. The screening length is 2π times the in-plane polarisability. One-electron levels are Kohn–Sham eigenvalues above that method's valence band, aligned by the far atoms with no charge correction. They're among the ten bands on either side of the last filled one, less those that spread over the cell. Without spin or spin–orbit coupling each holds two electrons. HSE06's solid reservoirs have r²SCAN+rVV10's cells, which are scaled to its own minimum unless they hold layers, chains or molecules. In a limit that is rich in one of the host's elements, the monolayer sets the other's, and no further compound is considered. A method in which the monolayer is unstable against its elements has no such limits. Heights count from the bent sheet, and nearest atoms are in Å from the defect's middle, with z along the normal. Moments are Hirshfeld's. A small v is a vacancy.", "notes": ["At the charge -1, HSE06 didn't hold a further electron at the defect.", "In HSE06 the level to the charge -2 lies well inside the conduction band, and isn't listed.", "In HSE06 and the screened hybrid the charge +2 is stable over less than 0.15 eV, which is within the method's error.", "In the screened hybrid the charge +1 is stable over less than 0.15 eV, which is within the method's error."], "host_values": {"lattice_constants_Å": {"HSE06": [4.039], "r²SCAN+rVV10": [4.007], "rev-vdW-DF2": [4.049]}, "bonds_in_HSE06_Å": {"In–Se": [2.65], "In–In": [2.8]}, "band_gap_eV": {"HSE06": 2.27, "screened hybrid": 3.18, "r²SCAN+rVV10": 2.07, "rev-vdW-DF2": 1.46, "r²SCAN+rVV10 with spin–orbit coupling": 2.05, "G₀W₀ from r²SCAN, on HSE06's structure": 3.02}, "valence_band_from_the_vacuum_eV": {"HSE06": -6.43, "screened hybrid": -6.95, "r²SCAN+rVV10": -6.27, "rev-vdW-DF2": -6.16, "r²SCAN+rVV10 with spin–orbit coupling": -6.24}, "static_screening_length_in_r²SCAN+rVV10_Å": 40.1, "carriers_trapped_by_the_perfect_sheet": {"about": "In the same cells and methods, the sheet with no defect was searched for a pair of holes or of electrons that traps itself, from joined atoms and broken bonds, and in HSE06 for a single carrier, from a few distortions. A positive depth means that they are lower trapped than in the band, and a negative one that the state is metastable. No barrier to trapping was calculated, and none of this was checked against a measurement.", "states": [{"carriers": "a hole", "structure_in_HSE06": "No bond is made or broken. The largest moment is 0.09 μB, on Se.", "transition": "(+1/0)", "above_the_valence_band_eV": {"HSE06": -0.24, "screened hybrid": 0.2}}, {"carriers": "two holes", "structure_in_HSE06": "One In lies 1.09 Å outwards from a site of In, with 3 Se at 2.52 Å. One In lies 1.09 Å outwards from a site of In, with 3 Se at 2.52 Å. Those two sites are 2.80 Å apart, one above the other.", "transition": "(+2/0)", "above_the_valence_band_eV": {"HSE06": -0.41, "screened hybrid": -0.05, "r²SCAN+rVV10": -0.74}}]}, "formation_energy_eV_per_formula_unit": {"HSE06": -1.29, "r²SCAN+rVV10": -1.2, "rev-vdW-DF2": -0.89}}, "formation_energy_when_neutral_eV": {"from hcp Sc and solid In (I4/mmm)": {"HSE06": -1.45, "r²SCAN+rVV10": -1.38, "rev-vdW-DF2": -1.39, "r²SCAN+rVV10 in the large cell": -1.37}, "on the two limits": "They are lower bounds, since a guest's own compounds with the host's elements may form first, which can raise them by several eV.", "In-rich, with Sc from hcp Sc": {"HSE06": -1.45, "r²SCAN+rVV10": -1.38, "rev-vdW-DF2": -1.39}, "Se-rich, with Sc from hcp Sc": {"HSE06": -2.74, "r²SCAN+rVV10": -2.58, "rev-vdW-DF2": -2.28}}, "charge_with_the_Fermi_level_at_mid_gap": {"HSE06": "0", "screened hybrid": "0", "r²SCAN+rVV10": "0", "rev-vdW-DF2": "0"}, "charges_stable_within_the_gap": {"HSE06": [2, 0], "screened hybrid": [2, 1, 0]}, "charge_transition_levels": [{"transition": "(+2/+1)", "caution": "Some of these results are doubtful; see the notes after them.", "from_the_vacuum_eV": {"HSE06": -6.39, "screened hybrid": -6.59, "r²SCAN+rVV10": -6.5, "rev-vdW-DF2": -6.39, "r²SCAN+rVV10 with spin–orbit coupling": -6.5, "r²SCAN+rVV10 in the large cell": -6.53}, "above_the_valence_band_eV": {"HSE06": 0.05, "screened hybrid": 0.36, "r²SCAN+rVV10": -0.23, "rev-vdW-DF2": -0.23, "r²SCAN+rVV10 with spin–orbit coupling": -0.26, "r²SCAN+rVV10 in the large cell": -0.26}, "below_the_conduction_band_eV": {"HSE06": 2.22, "screened hybrid": 2.82, "r²SCAN+rVV10": 2.3, "rev-vdW-DF2": 1.7, "r²SCAN+rVV10 with spin–orbit coupling": 2.31, "r²SCAN+rVV10 in the large cell": 2.33}, "notes_on_the_results": {"caution": ["In the screened hybrid the perfect sheet's own level for trapped holes is deeper than this one or within 0.2 eV of it, so in this step the defect holds them little better, if at all. In HSE06 the charge +1 is never the lowest (negative U)."]}}, {"transition": "(+1/0)", "from_the_vacuum_eV": {"HSE06": -6.42, "screened hybrid": -6.48, "r²SCAN+rVV10": -6.45, "rev-vdW-DF2": -6.49, "r²SCAN+rVV10 with spin–orbit coupling": -6.45, "r²SCAN+rVV10 in the large cell": -6.46}, "above_the_valence_band_eV": {"HSE06": 0.01, "screened hybrid": 0.47, "r²SCAN+rVV10": -0.18, "rev-vdW-DF2": -0.33, "r²SCAN+rVV10 with spin–orbit coupling": -0.21, "r²SCAN+rVV10 in the large cell": -0.19}, "below_the_conduction_band_eV": {"HSE06": 2.26, "screened hybrid": 2.71, "r²SCAN+rVV10": 2.25, "rev-vdW-DF2": 1.79, "r²SCAN+rVV10 with spin–orbit coupling": 2.25, "r²SCAN+rVV10 in the large cell": 2.26}, "notes_on_the_results": {"caution": ["In HSE06 the charge +1 is never the lowest (negative U)."]}}, {"transition": "(+2/0)", "from_the_vacuum_eV": {"HSE06": -6.41, "screened hybrid": -6.53, "r²SCAN+rVV10": -6.48, "rev-vdW-DF2": -6.44, "r²SCAN+rVV10 with spin–orbit coupling": -6.47, "r²SCAN+rVV10 in the large cell": -6.49}, "above_the_valence_band_eV": {"HSE06": 0.03, "screened hybrid": 0.41, "r²SCAN+rVV10": -0.21, "rev-vdW-DF2": -0.28, "r²SCAN+rVV10 with spin–orbit coupling": -0.23, "r²SCAN+rVV10 in the large cell": -0.22}, "below_the_conduction_band_eV": {"HSE06": 2.24, "screened hybrid": 2.77, "r²SCAN+rVV10": 2.28, "rev-vdW-DF2": 1.74, "r²SCAN+rVV10 with spin–orbit coupling": 2.28, "r²SCAN+rVV10 in the large cell": 2.29}}], "agreement_of_the_methods": "HSE06, r²SCAN+rVV10 and rev-vdW-DF2 agree on the sign of the formation energy from the elements, and span 0.07 eV, or 5% of the largest. HSE06, screened hybrid, r²SCAN+rVV10 and rev-vdW-DF2 agree on its charge at mid-gap. From the vacuum, the 4 functionals' (+2/+1) levels span 0.20 eV, or 9% of HSE06's gap. From the vacuum, the 4 functionals' (+1/0) levels span 0.07 eV, or 3% of HSE06's gap. From the vacuum, the 4 functionals' (+2/0) levels span 0.12 eV, or 5% of HSE06's gap.", "states": [{"charge": 2, "method": "HSE06", "net_spin_μB": 0, "structure": "One Se lies 1.74 Å inwards and 0.64 Å sideways from a site of Se, with 3 In at 2.55 and 2.99 (×2) Å and 1 Sc at 2.74 Å. One Sc lies 0.21 Å outwards and 0.40 Å sideways from a site of In, with 4 Se at 2.55 (×3) and 2.74 Å. From it, that site's other neighbours are 1 In at 4.00 Å. Those two sites are 4.67 Å apart. The sheet bends by 0.3 Å across the cell.", "Bader_charges_e": ["Se -1.03", "Sc +1.81"], "one_electron_levels_in_the_gap_eV": {"HSE06": ["1.99: empty, 46% on In, 43% on Se, 11% on Sc", "2.04: empty, 48% on In, 37% on Se, 14% on Sc"], "r²SCAN+rVV10 with spin–orbit coupling": ["1.55 (×2): empty", "1.69 (×2): empty", "1.86 (×2): empty", "1.92 (×2): empty"]}, "charge_correction_eV": 2.74, "nearest_atoms": ["Se 0.00 0.22 -0.88", "Sc 0.00 -1.07 1.54", "Se 1.92 -2.56 2.30", "Se -1.92 -2.56 2.31", "In 0.00 -1.84 -2.39", "Se 0.00 1.04 2.96", "In -2.30 2.12 -0.95", "In 2.30 2.12 -0.95", "In -2.14 2.18 1.83", "In 2.14 2.18 1.83", "Se -1.96 4.24 -2.45", "Se 1.96 4.24 -2.45", "Se 3.96 0.92 -2.57", "Se -3.96 0.92 -2.57", "In 2.00 -5.02 1.24", "In -2.00 -5.02 1.24"], "next_states_found": [{"higher_by_eV": {"HSE06": 0.45}, "net_spin_μB": 0, "structure": "One Sc lies 1.80 Å outwards from a site of In, with 3 Se at 2.48 Å. From it, that site's other neighbours are 1 In at 5.50 Å."}]}, {"charge": 1, "method": "HSE06", "net_spin_μB": 1, "structure": "One Sc lies 0.34 Å outwards from a site of In, with 3 Se at 2.53 Å and 1 In at 3.32 Å.", "largest_moments_μB": ["In 0.32", "Sc 0.30", "Se 0.11", "Se 0.11", "Se 0.11"], "Bader_charges_e": ["Sc +1.73"], "one_electron_levels_in_the_gap_eV": {"HSE06": ["0.96: down, empty, 39% on Se, 38% on In, 23% on Sc"], "r²SCAN+rVV10 with spin–orbit coupling": ["0.50: empty", "1.95 (×2): empty"]}, "charge_correction_eV": 0.68, "nearest_atoms": ["Sc 0.00 0.00 1.72", "Se 2.07 -1.19 2.56", "Se -2.07 -1.19 2.56", "Se 0.00 2.39 2.57", "In 0.00 0.00 -1.60"], "next_states_found": [{"higher_by_eV": {"HSE06": 0.06}, "net_spin_μB": 1, "structure": "One Se lies 1.53 Å inwards and 0.45 Å sideways from a site of Se, with 3 In at 2.63 and 2.81 (×2) Å and 1 Sc at 2.78 Å. One Sc lies 0.08 Å inwards and 0.37 Å sideways from a site of In, with 4 Se at 2.58 (×2), 2.60 and 2.78 Å and 1 In at 3.20 Å. Those two sites are 4.67 Å apart. The sheet bends by 0.3 Å across the cell."}]}, {"charge": 0, "method": "HSE06", "net_spin_μB": 0, "structure": "One Sc lies 0.47 Å outwards from a site of In, with 3 Se at 2.56 Å and 1 In at 3.00 Å.", "Bader_charges_e": ["Sc +1.75"], "one_electron_levels_in_the_gap_eV": {"HSE06": [], "r²SCAN+rVV10 with spin–orbit coupling": []}, "nearest_atoms": ["Sc 0.00 0.00 1.90", "In 0.00 0.00 -1.10", "Se 0.00 2.43 2.70", "Se 2.11 -1.22 2.70", "Se -2.11 -1.22 2.69", "In -2.06 3.51 1.38", "In 2.01 -3.54 1.38", "In 4.07 0.02 1.38", "In 2.05 3.52 1.38", "In -2.02 -3.54 1.38", "In -4.08 0.02 1.38"]}], "lowest_neutral_shapes_of_the_search": [{"method": "r²SCAN+rVV10, roughly, in the small cell", "above_the_lowest_eV": 0.0, "net_spin_μB": 0, "structure": "One Sc lies 0.44 Å outwards and 0.06 Å sideways from a site of In, with 3 Se at 2.55 Å and 1 In at 2.98 Å."}, {"method": "r²SCAN+rVV10, roughly, in the small cell", "above_the_lowest_eV": 0.56, "net_spin_μB": 0, "structure": "One Se lies 1.34 Å inwards and 0.47 Å sideways from a site of Se, with 3 In at 2.69 (×2) and 2.81 Å and 1 Sc at 2.91 Å. One Sc lies 0.12 Å inwards and 0.40 Å sideways from a site of In, with 4 Se at 2.60 (×2), 2.63 and 2.91 Å and 1 In at 2.91 Å. Those two sites are 4.67 Å apart."}], "run_times": ["r²SCAN+rVV10 single point in our DFT code (36 atoms): 12 s on 4 vCPUs (AMD EPYC).", "r²SCAN+rVV10 rough relaxations of the search, up to eight in turn, in our DFT code, 19 runs (36 atoms): 73 to 2,363 s each on 4 vCPUs (AMD EPYC 9755).", "relaxations with a learned potential, and not DFT (36 atoms): 5 s on one shared H100.", "r²SCAN+rVV10 single point in our DFT code, 6 runs (144 atoms): 79 to 358 s each on 16 vCPUs (AMD EPYC, AMD EPYC 9755).", "r²SCAN+rVV10 relaxation in our DFT code, 7 runs (144 atoms): 252 to 1,243 s each on 16 vCPUs (AMD EPYC 9755).", "HSE06 single point in our DFT code (144 atoms): 15 s on one H200.", "HSE06 relaxation in our DFT code, 13 runs (144 atoms): 15 to 58 s each on one H100.", "r²SCAN+rVV10 relaxation in our DFT code, in which at least one calculation stopped for want of memory (144 atoms): 1,684 s on 16 vCPUs (AMD EPYC 9755).", "r²SCAN+rVV10 relaxation in our DFT code, 5 runs (144 to 256 atoms): 15 to 36 s each on one H100.", "HSE06 search for a lower electronic state in our DFT code, 5 runs (144 atoms): 52 to 61 s each on one H100.", "r²SCAN+rVV10 search for a lower electronic state in our DFT code, 5 runs (144 atoms): 594 to 1,325 s each on 16 vCPUs (AMD EPYC 9755).", "screened hybrid single point in our DFT code (144 atoms): 53 s on one H200.", "screened hybrid single point with a search for a lower electronic state in our DFT code, 4 runs (144 atoms): 72 to 160 s each on one H100.", "rev-vdW-DF2 single point in our DFT code (144 atoms): 48 s on 16 vCPUs (AMD EPYC).", "rev-vdW-DF2 relaxation with a search for a lower electronic state in our DFT code, 4 runs (144 atoms): 258 to 629 s each on 16 vCPUs (AMD EPYC 9755).", "r²SCAN+rVV10 spin–orbit single point in our DFT code (144 atoms): 18 s on one H200.", "r²SCAN+rVV10 spin–orbit single point with a search for a lower electronic state in our DFT code, 4 runs (144 atoms): 27 to 56 s each on one H100.", "r²SCAN+rVV10 single point in our DFT code (256 atoms): 119 s on 32 vCPUs (AMD EPYC)."]}